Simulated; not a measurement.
{"formula": "YScGa", "space_group": "P-62m", "property": "Bader charges", "method": {"name": "r²SCAN, with Bader's analysis of the density", "program": "our DFT code", "known_error": "In our tests on over 100 crystals, our DFT code's and VASP's mean charges of an element differed by 0.01 e in the median, and by about 0.3 e at most, in perchlorates, where our DFT code's match a calculation with all the electrons."}, "notes": ["Sites are numbered by element in the order of the structure's list, and are given only where an element's atoms differ by 0.05 e or more.", "A Bader charge is not an oxidation state: in a salt it's usually smaller, and in an alloy it also counts how the atoms share the space.", "Our own script averages the atoms' charges, and gives any maximum of the density on a bond between two like atoms of a non-metal or metalloid to those atoms.", "Electrons between the atoms, as in an electride, count as an atom's unless the density has a maximum there.", "The remaining notes are on the crystal's structure and ground state.", "r²SCAN can give a metal moments that are too large, or that the real one lacks, and can choose the wrong order."], "values": {"mean_charges_e": {"Y": 1.42, "Sc": 1.2, "Ga": -2.62}, "charges_of_unlike_sites_e": {"Ga1": -2.87, "Ga2": -2.49}, "mean_basin_volumes_Å3": {"Y": 19.1, "Sc": 15.2, "Ga": 37.5}}, "structure": {"cell": {"a": 7.718, "c": 4.173}, "sites": [["Y", "3f", 0.4062, 0, 0], ["Sc", "3g", 0.7478, 0, 0.5], ["Ga", "1a", 0, 0, 0], ["Ga", "2d", "1/3", "2/3", 0.5]], "relaxed_in": "r²SCAN", "starting_structure": "a calculated one from the Alexandria database"}, "ground_state": {"method": "r²SCAN", "program": "our DFT code", "energy_above_hull_meV_per_atom": 0, "magnetic_order": "ferromagnetic"}, "run_times": {"this_property": ["Our DFT code, r²SCAN single point with Bader charges (9 atoms, 576 k-points, spin-polarised): 1.9 min on 4 vCPUs (AMD EPYC)."]}}